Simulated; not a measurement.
{"defect": "Al in place of Hf", "place": "8.5 Å from the electrode's outer plane at interface 1, in the monoclinic HfO₂", "stack": "monoclinic HfO₂(010) between TiN(001) electrodes", "series": ["Al in place of the oxide's cation, in a stack of monoclinic HfO₂(010) between TiN(001) electrodes, by its depth"], "model": "The clean cell has 288 atoms and an area of 107 Å², with sides of 10.6 and 10.7 Å. It repeats the electrode and the oxide with no vacuum, so it's a shorted capacitor with two interfaces, whose outer planes of metal are 21.5 Å apart. The electrode is 5 atomic planes of rock-salt TiN(001). It's strained by +2.5% and −3.0% in the plane, to fit the oxide, which has r²SCAN's lattice. The oxide has its exact formula, with no further oxygen for the electrode. From interface 1 to 2, its planes of 8 cations have 12, 12, 16, 16, 16, 16, 13 and 11 O atoms before, between and after them. The electrode has drawn O outwards, so that the oxide's outer layers are rebuilt and have O vacancies of their own. The learned potential PET-MAD annealed its faces from 2200 K, with springs that kept the electrode whole and the layers from mixing. r²SCAN took the lowest of 3 such stacks, tried 14 local disturbances on it (none of the last round lowered it by over 0.06 eV), and relaxed its atoms and period. It is one model, and a real interface has many structures. ", "method": "Plane-wave PAW DFT, with waves that fade out about a cutoff of 510 eV and end at 561, a shifted 2×2×1 k-mesh and 0.2 eV of Gaussian smearing, extrapolated to none. The meta-GGA r²SCAN and the screened hybrid HSE06 each relaxed all the atoms, and the meta-GGA LAK is a single point on r²SCAN's structures. Each functional's last run had a search for lower electronic states, and a free spin unless a note says otherwise. A hybrid gives the oxide the widest gap of these, and is the least suited to the metal. The learned potential PET-MAD relaxed 13 starts at this site. r²SCAN relaxed 3 of the resulting forms, and then the lowest with its ions moved as for a higher and a lower charge. HSE06 began from r²SCAN's lowest, from any near rival of another charge, and with those moves if a level lay near the Fermi level. Before r²SCAN's lowest form was chosen, another learned potential relaxed 64 distortions of the best so far, and r²SCAN relaxed 1 of the new forms that it gave. The lattice is the clean stack's. Every formation energy includes r²SCAN's step to a 4×4×1 mesh, which is +0.01 eV. The oxide's band edges are its bulk's in the same functional, lined up by the potential at its inner atoms. The cell is neutral, so any charge on the defect comes from the electrodes, whose Fermi level sets it. Every value is for this cell's 9.4 × 10¹³ defects per cm², with no correction to a lone defect. Inside the oxide that density favours smaller charges, lowers a positive defect's levels and raises a negative one's. No value has vibrations or temperature.", "known_errors": "Against 10 measured barriers for electrons, in stacks with stoichiometric interfaces, HSE06 was 1.34 eV off on average (42% of their size), mostly too low. That failed our check, as it did no better between like cases than predicting no change. Against 8 measured barriers for electrons, in stacks with oxidised interfaces, HSE06 was 0.80 eV off on average (25% of their size), mostly too low. That failed our check, as it did no better between like cases than predicting no change. A defect's shift of the barrier had the measured sign in 9 of 9 cases in HSE06, as a median over sites, though 7 of those medians were under 0.1 eV. No formation energy or size of a shift was checked. Where this model's barriers differ from a real gate's, a defect inside the oxide can take another charge there, and its energy differs by about its charge times that. In r²SCAN, doubling the cell's area (at one k-point) lowered the formation energies of charged defects inside the oxide by 0.07 to 0.21 eV in HfO₂ (four cases, averaging 3.5% of their mean size) and by 0.4 to 0.5 eV in SiO₂ (three, 23%). It moved two in amorphous Al₂O₃ by −0.1 and +0.7 eV, the second of which had rebuilt the small cell's glass, and two at an interface by up to 0.06 eV. A harder search, from other random starts, agreed within 0.02 eV in 22 of 23 sampled cases, and lowered one O vacancy in a glass by 1.4 eV (23%). Both used only PET-MAD. Further starts from another learned potential lowered 5 of 50 cases by over 0.1 eV, by a median of 0.4 eV (19%) and up to 4.8, and the method says whether this case had those. No search annealed, so a lower form can still be missed, above all in a glass.", "notes": ["The clean oxide has filled states of its own in its gap, 0.6 eV under the Fermi level in r²SCAN."], "conventions": "A formation energy exchanges atoms with fcc Al and hcp Hf. A solid element has its r²SCAN structure and no spin, and a hybrid's energy for a metal is a doubtful zero. Edges and peaks count from the Fermi level, and the near atoms' places from the defect, with z rising through the oxide from interface 1 to 2. The barrier runs from the Fermi level to the oxide's conduction edge, and HSE06's is for its own relaxed stack. The bands' shift fades towards a far electrode because the two are shorted. A peak is one in the density of Kohn–Sham states on the oxide's atoms near the defect, between −5 and +2.8 eV, and isn't a charge transition level. An orbital of both spins that lay wholly on those atoms would count as two states. The defect's charge state counts from the clean site, and is inferred from the count of electrons, the spin and the electrode's gain of Bader electrons, where those agree. Other charge states are given if they were found within 0.7 eV in r²SCAN, or 0.35 in HSE06. The electrode's gain is a tenth to four fifths of the charge, since the oxide's polarisation offsets part of it, and its outer layer can take part.", "the_site_in_the_clean_stack_in_r²SCAN": [{"atom": "Hf184", "bonds_angstrom": ["O 2.02", "O 2.05", "O 2.12", "O 2.13", "O 2.15", "O 2.23", "O 2.32"], "bader_charge": 2.72}], "formation_energy_eV": {"HSE06": 1.51, "LAK": 1.44, "r²SCAN": 1.56}, "inferred_charge_state": {"HSE06": "−1", "LAK": "−1", "r²SCAN": "−1"}, "agreement_of_the_functionals": {"formation_energy": "the same sign in all, with a spread of 0.12 eV, or 8% of its mean size"}, "relaxed_structure": {"HSE06": {"bonds_angstrom": {"Al289": {"O199": 1.83, "O176": 1.84, "O188": 1.9, "O194": 1.94, "O171": 2.2}}, "largest_move_of_a_host_atom_angstrom": {"within 5 Å": 0.29, "beyond": 0.11}, "near_atoms_angstrom": {"Al289": [0.0, 0.0, 0.0], "O199": [1.03, -0.75, 1.31], "O176": [0.01, -1.37, -1.23], "O188": [-1.58, -0.87, 0.59], "O194": [-0.93, 1.46, 0.87], "O171": [1.34, 1.04, -1.4], "O168": [-1.37, 1.18, -1.88], "O189": [1.72, 1.77, 1.11], "Hf180": [-1.66, -2.6, -0.46], "Hf204": [-2.49, 0.19, 2.05], "Hf206": [0.23, 2.42, 2.45], "Hf178": [-2.43, 2.4, -0.52], "Hf203": [2.79, 0.26, 2.04], "Hf158": [0.11, 2.48, -2.58], "O195": [-0.25, -3.43, 1.02], "Hf207": [1.01, -2.5, 2.44], "Hf159": [0.93, -2.38, -2.63]}}, "r²SCAN": {"bonds_angstrom": {"Al289": {"O199": 1.84, "O176": 1.84, "O188": 1.91, "O194": 1.95, "O171": 2.14}}, "largest_move_of_a_host_atom_angstrom": {"within 5 Å": 0.3, "beyond": 0.12}}}, "other_minima_without_the_electronic_search": {"r²SCAN": [{"eV_higher": 1.07, "bonded_to": "four O"}]}, "electrons": {"HSE06": {"oxide_edges_nearest_the_defect_in_the_clean_stack_eV": {"valence": -4.62}, "those_edges_as_the_layer_of_defects_shifts_them_eV": {"valence": -4.33, "conduction": 1.35}, "peaks_that_it_adds_in_that_gap": "none found", "bader_electrons_gained_by_the_electrode": -0.48, "bader_charges": {"Al289": 2.58, "O199": -1.49, "O176": -1.45, "O188": -1.45, "O194": -1.51, "O171": -1.44}, "their_changes_from_the_clean_stack": {"O199": -0.13, "O176": -0.1, "O188": -0.08, "O194": -0.1, "O171": -0.04}, "spin_on_the_near_atoms_muB": 0.0, "shift_of_the_oxide's_bands_eV_by_distance_from_that_interface": {"5 Å": 0.22, "8 Å": 0.29, "12 Å": 0.3, "15 Å": 0.21, "17 Å": 0.13}}, "LAK": {"oxide_edges_nearest_the_defect_in_the_clean_stack_eV": {"valence": -3.96}, "those_edges_as_the_layer_of_defects_shifts_them_eV": {"valence": -3.65, "conduction": 1.16}, "peaks_that_it_adds_in_that_gap": "none found", "bader_electrons_gained_by_the_electrode": -0.47, "bader_charges": {"Al289": 2.6, "O199": -1.5, "O176": -1.45, "O188": -1.45, "O194": -1.51, "O171": -1.46}, "their_changes_from_the_clean_stack": {"O199": -0.13, "O176": -0.1, "O188": -0.08, "O194": -0.1, "O171": -0.05}, "spin_on_the_near_atoms_muB": 0.0, "shift_of_the_oxide's_bands_eV_by_distance_from_that_interface": {"5 Å": 0.22, "8 Å": 0.3, "12 Å": 0.31, "15 Å": 0.23, "17 Å": 0.14}}, "r²SCAN": {"oxide_edges_nearest_the_defect_in_the_clean_stack_eV": {"valence": -3.8}, "those_edges_as_the_layer_of_defects_shifts_them_eV": {"valence": -3.51, "conduction": 1.07}, "peaks_that_it_adds_in_that_gap": "none found", "bader_electrons_gained_by_the_electrode": -0.45, "bader_charges": {"Al289": 2.59, "O199": -1.48, "O176": -1.43, "O188": -1.43, "O194": -1.49, "O171": -1.44}, "their_changes_from_the_clean_stack": {"O199": -0.14, "O176": -0.1, "O188": -0.08, "O194": -0.1, "O171": -0.06}, "spin_on_the_near_atoms_muB": 0.0, "shift_of_the_oxide's_bands_eV_by_distance_from_that_interface": {"5 Å": 0.21, "8 Å": 0.29, "12 Å": 0.3, "15 Å": 0.22, "17 Å": 0.13}}}, "run_times": ["search of the defect's forms with the learned potential PET-MAD (288 atoms): 189 s on 16 vCPUs (AMD EPYC).", "relaxation with r²SCAN (288 atoms): 193 s on 16 vCPUs (AMD EPYC).", "single point with r²SCAN, 4 runs (288 atoms): 371 to 3,109 s each on 32 vCPUs (AMD EPYC, AMD EPYC 9755).", "relaxation with r²SCAN, 6 runs (288 atoms): 528 to 2,220 s each on 32 vCPUs (AMD EPYC, AMD EPYC 9755, Intel Xeon).", "relaxations with a learned potential, and not DFT (288 atoms): 12 s on one shared H100.", "single point with HSE06, 2 runs (288 atoms): 215 to 234 s each on one H200.", "relaxation with HSE06 (288 atoms): 38 s on one H200.", "relaxation with HSE06 (288 atoms): 70 s on one H100.", "single point with HSE06 (288 atoms): 259 s on one H100.", "single point with LAK, 2 runs (288 atoms): 1,003 to 2,137 s each on 32 vCPUs (AMD EPYC 9755, Intel Xeon)."]}